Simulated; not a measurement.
{"formula": "MgV4O8", "space_group": "C2", "property": "Bader charges", "method": {"name": "r²SCAN+U (U = 1 eV on V), with Bader's analysis of the density", "program": "our DFT code", "known_error": "In our tests on over 100 crystals, our DFT code's and VASP's mean charges of an element differed by 0.01 e in the median, and by about 0.3 e at most, in perchlorates, where our DFT code's match a calculation with all the electrons."}, "notes": ["Sites are numbered by element in the order of the structure's list, and are given only where an element's atoms differ by 0.05 e or more.", "A Bader charge is not an oxidation state: in a salt it's usually smaller, and in an alloy it also counts how the atoms share the space.", "Our own script averages the atoms' charges, and gives any maximum of the density on a bond between two like atoms of a non-metal or metalloid to those atoms.", "The remaining notes are on the crystal's structure and ground state.", "The crystal's structure is within 0.1 Å of space group Imm2.", "In our tests on oxides, the gap in r²SCAN with a U missed measured ones by 0.5 eV on average, and was about as often too wide as too narrow.", "r²SCAN+U can choose the wrong magnetic order, or give one to a crystal that really has none."], "caution": "The crystal's structure or ground state is in some doubt; see the notes after the results.", "values": {"mean_charges_e": {"Mg": 1.76, "V": 2.05, "O": -1.25}, "charges_of_unlike_sites_e": {"V1": 2.14, "V2": 1.96, "O1": -1.36, "O2": -1.11, "O3": -1.15, "O4": -1.36}, "mean_basin_volumes_Å3": {"Mg": 5.4, "V": 7.4, "O": 13.8}}, "structure": {"cell": {"a": 8.502, "b": 7.995, "c": 5.974, "beta": 134.23}, "sites": [["Mg", "2a", 0, 0, 0], ["V", "4c", 0.0001, 0.3904, 0.7513], ["V", "4c", 0.2424, 0.1174, 0.7447], ["O", "4c", 0.0023, 0.1365, 0.7278], ["O", "4c", 0.0034, 0.6107, 0.2258], ["O", "4c", 0.2076, 0.3811, 0.2069], ["O", "4c", 0.222, 0.369, 0.7202]], "relaxed_in": "r²SCAN+U (U = 1 eV on V)", "starting_structure": "a calculated one from the Materials Project"}, "ground_state": {"method": "r²SCAN+U", "program": "our DFT code", "energy_above_hull_meV_per_atom": 83, "magnetic_order": "antiferromagnetic"}, "notes_on_the_results": {"notes": ["The remaining notes are on the crystal's structure and ground state.", "The crystal's relaxation began in space group P1 with 13 atoms in the primitive cell, and ended within 0.03 Å of the higher symmetry of space group C2.", "Another structure of this formula, one from the Materials Project in space group C2/m, lies 16 meV per atom below the crystal."]}, "run_times": {"this_property": ["Our DFT code, r²SCAN+U single point with Bader charges (26 atoms, 168 k-points, spin-polarised): 2.7 min on 16 vCPUs (AMD EPYC)."]}}